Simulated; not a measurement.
{"formula": "KNF6", "space_group": "R-3m", "property": "electric field gradients and quadrupole couplings", "method": {"name": "r²SCAN", "program": "dft", "known_error": "In our tests on 74 crystals, 83 quadrupole couplings of various elements lay typically 10% from the measured ones, and within 25% four times in five, though small ones can be far off."}, "notes": ["The gradients are for atoms at rest. Vzz is the tensor's principal value of largest size. A coupling is the size of eQVzz/h, for the isotope's tabulated quadrupole moment Q (Stone, IAEA, INDC(NDS)-0833, 2021).", "The remaining notes are on the crystal's structure and ground state.", "The gap of a halide in r²SCAN is typically 25 to 35% too narrow, by our tests."], "values": {"sites": {"K": {"Vzz_1e21_V_per_m2": 0.97, "asymmetry": 0.0, "isotope": "39K", "quadrupole_coupling_size_MHz": 1.42, "highest_NQR_line_MHz": 0.709}, "N": {"Vzz_1e21_V_per_m2": -0.035, "asymmetry": 0.0, "Vzz_axis": "along c", "isotope": "14N", "quadrupole_coupling_size_MHz": 0.017, "highest_NQR_line_MHz": 0.013}, "F": {"Vzz_1e21_V_per_m2": 38.0, "asymmetry": 0.03}}}, "structure": {"cell": {"a": 5.112, "c": 13.491}, "sites": [["K", "3a", 0, 0, 0], ["N", "3b", 0, 0, 0.5], ["F", "18h", 0.1442, 0.8558, 0.4333]], "relaxed_in": "r²SCAN", "starting_structure": "a calculated one, made by putting other elements into a structure from the Materials Project or the Crystallography Open Database and relaxing it with the learned potential PET-OMat"}, "ground_state": {"method": "r²SCAN", "program": "dft", "energy_above_hull_meV_per_atom": 251, "magnetic_order": "none"}, "notes_on_the_results": {"notes": ["By Löwdin's projections, N's p orbital along the axis of Vzz holds 0.91 electrons, and the two across it 0.91 each on average. These counts move charge from anions to cations, so they compare only between sites with like neighbours, and to about 0.03 electron. In our tests an imbalance of under 0.2 electron followed the gradient poorly."]}, "run_times": {"this_property": ["r²SCAN single point with electric field gradients (8 atoms, 432 k-points): 4 s on 4 vCPUs (Intel Xeon).", "r²SCAN single point (8 atoms, 432 k-points): 6 s on 4 vCPUs (Intel Xeon).", "Together these used 40 vCPU-seconds."]}}